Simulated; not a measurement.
{"formula": "HfOS", "space_group": "P2_13", "property": "Pockels effect", "method": {"name": "r²SCAN perturbation theory for χ⁽²⁾, the Raman tensors, the Born charges and the vibrations at Γ, in a clamped cell at 0 K and at low optical frequency", "program": "The DFT code, with our own scripts for combining those by Veithen, Gonze and Ghosez's formula", "known_error": "In our tests on ten bulk crystals with gaps over 1.5 eV in r²SCAN, a main entry was typically 16% from the measured one and 0.6 to 1.3 times it, but three or four times off against films of AlN and GaN, and other entries were rougher."}, "notes": ["r is in Voigt's notation, with x, y and z along a, b and c. Symmetry gives the entries that aren't listed, and all change sign in the inverted crystal.", "Each largest value is over all polarisations of the light and directions of the field. The field's sense, which isn't given, is the one that makes r positive, and its parts' signs follow that.", "A field E changes the refractive index n by −n³rE/2.", "A direction in square brackets is a lattice vector's.", "The values leave out spin–orbit coupling.", "The remaining notes are on the crystal's structure and ground state.", "The gap in r²SCAN is typically 20 to 30% too narrow, by our tests.", "With spin–orbit coupling a gap in r²SCAN is usually too narrow, so it needn't be nearer the real one than the gap without."], "caution": "The crystal's structure or ground state is in some doubt; see the notes after the results.", "structure": {"cell": {"a": 5.681}, "sites": [["Hf", "4a", 0.32, 0.32, 0.32], ["O", "4a", 0.9048, 0.9048, 0.9048], ["S", "4a", 0.5812, 0.5812, 0.5812]], "relaxed_in": "r²SCAN", "starting_structure": "a calculated one from the Materials Project"}, "values": {"largest_r_pm_per_V": 2.93, "largest_n3r_pm_per_V": 48.9, "largest_n3r_over_the_permittivity_along_the_field_pm_per_V": 3.18, "of_the_largest_r": {"light_polarised": "along [111]", "field": "along [111]", "electrons_part_pm_per_V": 1.79, "ions_part_pm_per_V": 1.15, "clamped_permittivity_along_the_field": 15.4, "vibrations_that_give_most": [{"frequency_cm-1": 250, "part_pm_per_V": 0.69, "kinetic_energy": "84% on S"}, {"frequency_cm-1": 237, "part_pm_per_V": 0.53, "kinetic_energy": "45% on S, 32% on O and 24% on Hf"}]}, "r_pm_per_V": {"r41": -2.54}, "electrons_parts_pm_per_V": {"r41": -1.55}, "ions_parts_pm_per_V": {"r41": -0.99}, "refractive_index": 2.554}, "ground_state": {"method": "r²SCAN", "program": "dft", "energy_above_hull_meV_per_atom": 0, "magnetic_order": "none"}, "notes_on_the_results": {"notes": ["The electrons' response keeps r²SCAN's own gap, which is about 3.4 eV on its k-mesh, though a mesh can miss the band edges. The cell is clamped, as above its acoustic resonances, so the part that a piezoelectric strain adds is left out.", "The product n³r is largest for about the same light and field as r.", "The ratio of n³r to the clamped permittivity along the field is largest for about the same light and field as r.", "The remaining notes are on the crystal's structure and ground state.", "Learned potentials relaxed some other structures of this formula and put them higher, and DFT didn't calculate them, so one may still be lower."]}, "run_times": {"this_property": ["r²SCAN DFPT Raman tensors and χ⁽²⁾ with their ground state (12 atoms, 3×3×3 k-mesh, further k-points of its own for the field's response): 23 s on 16 vCPUs (AMD EPYC).", "r²SCAN DFPT Γ-point phonons, permittivity and Born charges with their ground state (12 atoms, 54 k-points, further k-points of its own for the field's response): 19 s on 16 vCPUs (AMD EPYC).", "Together these used 11 vCPU-minutes."]}}